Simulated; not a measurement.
{"formula": "La2MoO6", "space_group": "P2_1/c", "property": "electric field gradients and quadrupole couplings", "method": {"name": "r²SCAN", "program": "dft", "known_error": "In our tests on 74 crystals, 83 quadrupole couplings of various elements lay typically 10% from the measured ones, and within 25% four times in five, though small ones can be far off."}, "notes": ["The gradients are for atoms at rest. Vzz is the tensor's principal value of largest size. A coupling is the size of eQVzz/h, for the isotope's tabulated quadrupole moment Q (Stone, IAEA, INDC(NDS)-0833, 2021). A site's number counts its element's sites in the structure's order.", "The remaining notes are on the crystal's structure and ground state.", "The gap in r²SCAN is typically 20 to 30% too narrow, by our tests."], "caution": "The crystal's structure or ground state is in some doubt; see the notes after the results.", "values": {"sites": {"La": {"Vzz_1e21_V_per_m2": -12.5, "asymmetry": 0.42, "Vzz_axis": "at 76° to its shortest bond (to O)", "isotope": "139La", "quadrupole_coupling_size_MHz": 62.0, "highest_NQR_line_MHz": 13.1}, "Mo": {"Vzz_1e21_V_per_m2": -3.48, "asymmetry": 0.47, "isotope": "95Mo", "quadrupole_coupling_size_MHz": 1.85, "highest_NQR_line_MHz": 0.534}, "O1": {"Vzz_1e21_V_per_m2": 1.73, "asymmetry": 0.05, "isotope": "17O", "quadrupole_coupling_size_MHz": 1.07, "highest_NQR_line_MHz": 0.321}, "O2": {"Vzz_1e21_V_per_m2": -2.14, "asymmetry": 0.8, "isotope": "17O", "quadrupole_coupling_size_MHz": 1.32, "highest_NQR_line_MHz": 0.362}, "O3": {"Vzz_1e21_V_per_m2": 1.57, "asymmetry": 0.2, "isotope": "17O", "quadrupole_coupling_size_MHz": 0.971, "highest_NQR_line_MHz": 0.289}}}, "structure": {"cell": {"a": 5.565, "b": 6.258, "c": 9.153, "beta": 122.11}, "sites": [["La", "4e", 0.2842, 0.0862, 0.7507], ["Mo", "2a", 0, 0, 0], ["O", "4e", 0.094, 0.059, 0.2286], ["O", "4e", 0.2082, 0.7357, 0.0747], ["O", "4e", 0.3372, 0.1481, 0.0482]], "relaxed_in": "r²SCAN", "starting_structure": "a calculated one from the Materials Project"}, "ground_state": {"method": "r²SCAN", "program": "dft", "energy_above_hull_meV_per_atom": 92, "magnetic_order": "none"}, "notes_on_the_results": {"notes": ["The remaining notes are on the crystal's structure and ground state.", "The crystal lies 92 meV per atom above another structure of this formula, one from the Materials Project in space group I4_1/acd."]}, "run_times": {"this_property": ["r²SCAN single point with electric field gradients (18 atoms, 140 k-points): 10 s on 16 vCPUs (AMD EPYC)."]}}